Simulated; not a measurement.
{"formula": "SrZrBi2", "space_group": "R-3m", "property": "electric field gradients and quadrupole couplings", "method": {"name": "r²SCAN+rVV10", "program": "dft", "known_error": "In our tests on 74 crystals, 83 quadrupole couplings of various elements lay typically 10% from the measured ones, and within 25% four times in five, though small ones can be far off."}, "notes": ["The gradients are for atoms at rest. Vzz is the tensor's principal value of largest size. A coupling is the size of eQVzz/h, for the isotope's tabulated quadrupole moment Q (Stone, IAEA, INDC(NDS)-0833, 2021, and for Bi arXiv:2503.19488). The gradients are calculated with harder PAW data than usual, which can change the gradients at elements other than Bi by about a tenth.", "Spin–orbit coupling is left out, which can move the gradients at and beside Bi. In our tests it moved some heavy elements' by next to nothing, and Bi's in Bi₂Se₃ by over half."], "caution": "Some of these results are doubtful; see the notes after them.", "structure": {"cell": {"a": 4.363, "c": 23.074}, "sites": [["Sr", "3a", 0, 0, 0], ["Zr", "3b", 0, 0, 0.5], ["Bi", "6c", 0, 0, 0.2391]], "relaxed_in": "r²SCAN+rVV10", "starting_structure": "a calculated one from the Alexandria database"}, "values": {"sites": {"Sr": {"Vzz_1e21_V_per_m2": -0.04, "asymmetry": 0.0, "isotope": "87Sr", "quadrupole_coupling_size_MHz": 0.33, "highest_NQR_line_MHz": 0.055}, "Zr": {"Vzz_1e21_V_per_m2": -2.68, "asymmetry": 0.0, "isotope": "91Zr", "quadrupole_coupling_size_MHz": 11.4, "highest_NQR_line_MHz": 3.42}, "Bi": {"Vzz_1e21_V_per_m2": -8.07, "asymmetry": 0.0, "Vzz_axis": "along c", "isotope": "209Bi", "quadrupole_coupling_size_MHz": 82.3, "highest_NQR_line_MHz": 13.7}}}, "ground_state": {"method": "r²SCAN+rVV10", "program": "dft", "energy_above_hull_meV_per_atom": 0, "magnetic_order": "none"}, "notes_on_the_results": {"notes": ["By Löwdin's projections, Bi's p orbital along the axis of Vzz holds 1.30 electrons, and the two across it 1.27 each on average. These counts move charge from anions to cations, so they compare only between sites with like neighbours, and to about 0.03 electron. In our tests an imbalance of under 0.2 electron followed the gradient poorly.", "At Sr and Zr, a coarser mesh of k-points may change the gradient by up to a quarter, or by 0.04 × 10²¹ V/m² where it is small.", "The remaining notes are on the crystal's structure and ground state.", "Spin–orbit coupling takes the ground state's density of states at the Fermi level from 0.21 to 0.26 per eV per atom."]}, "run_times": {"this_property": ["r²SCAN+rVV10 single point with electric field gradients, 2 runs (4 atoms, 800 eV cutoff): 18 s (4,000 k-points) and 32 s (8,788 k-points) on 16 vCPUs (AMD EPYC).", "r²SCAN+rVV10 single point (4 atoms, 2,025 k-points): 26 s on 4 vCPUs (AMD EPYC).", "Together these used 15 vCPU-minutes."]}}